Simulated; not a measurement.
{"property": "core-level binding energies and their shifts (XPS)", "surface": "α-cristobalite SiO₂(101) with 4.9 OCH₃ per nm²", "species": "InMe3 (trimethylindium), after a reaction on the surface. It is split into C2H6In (bonded to the surface's O) and C2H6 (with CH3 from the slab, with no bond to the surface). Within the adsorbate 1 In–C bond opened. Within the slab 1 C–O bond opened.", "structure_from": "r²SCAN+rVV10 in our DFT code relaxed it, after a search with a learned potential. That search was for the whole adsorbate and met this product on the way, so other products may lie lower, and the barrier to it wasn't calculated. In that functional it lies at -2.39 eV from the clean slab and the free adsorbate.", "series": ["Core levels of the products of the adsorption of the compounds MMe3 on α-cristobalite SiO₂(101) with 4.9 OCH₃ per nm², changing the central atom M", "Core levels of the products of the adsorption of InMe3 on α-cristobalite SiO₂(101), changing how the surface is ended"], "slab": "The slab was cut from the bulk crystal, with two sheets of tetrahedra. Its lowest layers are held at the bulk's places, and their cut bonds are capped with H. Its top was annealed with the learned potential PET-MAD-S 1.6, and r²SCAN+rVV10 then chose among several forms. Here its cell has 64 O, 32 Si, 41 H, 11 C and In in all, on 1.63 nm², which makes 0.61 of the added species per nm².", "definition": "A binding energy is the energy that takes one electron out of that atom's core shell, with the other electrons relaxed and the nuclei held, as in the main line of an X-ray photoelectron spectrum (XPS). It counts from the clean face's vacuum level, with the substrate's own lines held where they are on the clean face, as spectra are aligned in practice. A measured spectrum counts from the sample's Fermi level, and so lies several eV lower, so it's the distances between the lines here, the substrate's included, that compare with one. A shift is this line less the other, so that a positive one is a higher binding energy. Its initial-state part is the change in the depth of the shell's Kohn–Sham level without a hole, and its final-state part is the rest, which is negative where the hole is better screened. Satellites, multiplets and vibrations are left out.", "method": "Plane-wave PAW DFT in VASP 6.6.1, in r²SCAN, HSE06 and PBEsol, all on that one structure, with a cutoff of 450 eV, real-space projectors, Gaussian smearing of 0.05 eV, the Γ point, and the Coulomb kernel cut off across the vacuum. The PAW files are O, Si_GW, H, C and In_d. Each energy is the difference of two self-consistent total energies, with and without the hole (ΔSCF). The hole is spherical and has no spin, and the rest of the core is frozen. The runs have no spin. The electron leaves the slab. Our own classical correction turns the thin slab, with a hole in every cell, into a thick solid with one hole. It treats the hole as a charge in a layered dielectric (after Komsa and Pasquarello, Phys. Rev. Lett. 110, 095505, 2013), whose permittivity is the slab's own answer to a field in r²SCAN. With a hole the bands' fillings are held, with few or no empty bands, so VASP's warnings of too few bands and of their order are expected. The energy is minimised until a step gains under 3 meV, or for at most 16 steps (twice, if those still gain over 30), in PBEsol from the ground state's orbitals, and then in each other functional from the last one's. That aims at the state which grows out of the ground state, though where the hole pulls an empty level down, electrons can drift into it. Charges are Bader's, from critic2, and count the hole's own. They're only a rough guide to a shift, since a hole makes its atom's basin swell, and the border between two atoms of one element moves easily. So a species' gain of Bader electrons overstates what the hole draws from the slab, most of all where its atom is bonded to the surface. A bond here is a distance within about 0.4 Å of the sum of two covalent radii.", "scale": "The calculation gives only differences, so each functional is made to match one measured line of each element, which no shift depends on: In 3d5/2 at 443.9 eV from the Fermi level in indium (as given by the X-Ray Data Booklet), with HSE06 made to match r²SCAN on InMe3 gas instead; C 1s at 290.84 eV in CH4 gas (as given by Wang and Chong, 2025); O 1s at 539.9 eV in H2O gas (as given by Ozaki et al., 2016); Si 2p3/2 at 107.1 eV in SiH4 gas (our estimate from the 107.3 eV that Ozaki et al., 2016 give for Si 2p, which we take for the doublet's centre). ", "known_errors": "Our lab check was on OH, water and small molecules on oxides, half of them on TiO₂. r²SCAN missed 14 measured shifts between two lines of one element in one sample by 0.30 eV on average, or 11% of their mean size (HSE06 by 0.31 eV and PBEsol by 0.29 eV), and by 1.1 at most, and had the right sign in 14 of the 14 of 0.2 eV or more. It missed 4 distances between lines of unlike elements by 0.34 eV on average, or 0.16% (HSE06 by 0.26 eV and PBEsol by 0.53 eV), and by 0.5 at most. That met our own marks. It had no case like this one, with such a species on this sort of substrate, so these values' errors may be larger. The scale of In is set in a metallic crystal, and carries over to other materials less well. On such scales r²SCAN's binding energies of gases were off from measurements by -0.1 to +0.1 eV for Sn, -1.2 to -0.3 eV for Ti, -1.1 to -0.3 eV for Cr, +0.3 to +0.4 eV for Fe and +0.2 to +0.9 eV for Co (at most 0.3%), and no other element was tested. A distance between such a line and another element's has that error too, and shifts between like compounds should be surer. On the molecules by which we chose the PAW files, r²SCAN's shifts differed on average from those of all-electron PySCF, whose whole core relaxes, by 0.04 eV for In (2%; 3 molecules; 0.08 eV in the final-state part alone), 0.05 eV for C (1%; 10 molecules; 0.03 eV in the final-state part alone), 0.03 eV for O (2%; 8 molecules; 0.05 eV in the final-state part alone) and 0.18 eV for Si (7%; 6 molecules; 0.11 eV in the final-state part alone). In tests on a few insulators and semiconductors, a line moved by 0.03 eV on average and 0.16 at most with the holes twice as far apart, at the same coverage (21 holes, in PBEsol); by 0.03 eV on average and 0.10 at most with a thicker slab (9 holes, in PBEsol); by 0.01 eV on average and 0.08 at most with a finer k-mesh (15 holes, in PBEsol); by 0.03 eV on average and 0.13 at most with a cutoff of 600 eV and exact projectors (9 holes, in r²SCAN). Between our thin slabs of one compound, the distance of the substrate's own lines from each other varies by up to about 0.4 eV (0.7 in SrTiO₃). No shift of a surface species from a free molecule was checked against measurements, and such a one also has the error of the face's vacuum level. The lines are for this coverage, and include the field of the species in the other cells. In three PBEsol tests outside metals, a quarter of the coverage moved a line by 0.14 to 0.37 eV, or 14 to 27% of the species' change to the vacuum level. A line also depends on its structure: bonds 0.02 Å shorter moved one molecule's Hf 4f by 0.22 eV.", "substrate": {"about": "Its own lines are of a hole on one atom near the clean slab's middle, which is only 5 Å under its outermost atoms, moved by their initial-state shifts to the mean of that element's atoms there.", "binding_energy_eV": {"Si 2p3/2": {"r²SCAN": 107.61, "HSE06": 107.63, "PBEsol": 107.39}, "O 1s": {"r²SCAN": 536.85, "HSE06": 536.8, "PBEsol": 536.86}}, "electronic_permittivity_in_the_slab's_middle_in_r²SCAN": 2.2, "change_of_the_vacuum_level_from_the_clean_face's_in_r²SCAN_eV": 0.01}, "lines": [{"line": "In 3d5/2", "atom": "In1", "which_is": "In in C2H6In, bonded to 2 C, and to O of the surface", "atoms_like_it_with_itself": 1, "bond_lengths_ang": {"C": [2.15, 2.16], "surface O": [2.07]}, "height_over_the_clean_face's_outermost_heavy_atom_ang": 0.3, "binding_energy_eV": {"r²SCAN": 449.58, "HSE06": 449.59, "PBEsol": 449.52}, "shifts": [{"from": "free InMe3's In bonded to 3 C", "eV": {"r²SCAN": -0.92, "HSE06": -0.9, "PBEsol": -0.98}, "initial-state_part_in_r²SCAN_eV": -0.16, "final-state_part_in_r²SCAN_eV": -0.76}], "in_r²SCAN": {"bader_charge_without_and_with_the_hole_e": [1.44, 1.84], "species'_gain_of_bader_electrons_with_the_hole": 0.26, "correction_for_the_hole's_images_already_included_eV": 2.16}}, {"line": "C 1s", "atom": "C2", "which_is": "C in CH3, bonded to 3 H, and to C of the surface", "atoms_like_it_with_itself": 1, "bond_lengths_ang": {"H": [1.09, 1.09, 1.09], "surface C": [1.52]}, "height_over_the_clean_face's_outermost_heavy_atom_ang": 1.5, "binding_energy_eV": {"r²SCAN": 289.69, "HSE06": 289.7, "PBEsol": 289.65}, "shifts": [{"from": "free InMe3's C bonded to 3 H and In", "eV": {"r²SCAN": 0.34, "HSE06": 0.31, "PBEsol": 0.18}, "initial-state_part_in_r²SCAN_eV": 0.29, "final-state_part_in_r²SCAN_eV": 0.05}], "in_r²SCAN": {"bader_charge_without_and_with_the_hole_e": [-0.05, -1.13], "species'_gain_of_bader_electrons_with_the_hole": 0.63, "correction_for_the_hole's_images_already_included_eV": 2.28}}, {"line": "C 1s", "atom": "C3", "which_is": "C in C2H6In, bonded to 3 H and In", "atoms_like_it_with_itself": 2, "bond_lengths_ang": {"H": [1.08, 1.09, 1.09], "In": [2.15]}, "height_over_the_clean_face's_outermost_heavy_atom_ang": 0.4, "binding_energy_eV": {"r²SCAN": 288.25, "HSE06": 288.28, "PBEsol": 288.34}, "shifts": [{"from": "free InMe3's C bonded to 3 H and In", "eV": {"r²SCAN": -1.1, "HSE06": -1.11, "PBEsol": -1.13}, "initial-state_part_in_r²SCAN_eV": -0.21, "final-state_part_in_r²SCAN_eV": -0.89}], "in_r²SCAN": {"bader_charge_without_and_with_the_hole_e": [-0.4, -1.23], "species'_gain_of_bader_electrons_with_the_hole": 0.2, "range_of_the_like_atoms'_initial-state_shifts_from_this_one_eV": [0.0, 0.26], "correction_for_the_hole's_images_already_included_eV": 2.16}}, {"line": "O 1s", "atom": "O4", "which_is": "surface O bonded to Si, and to In of the species", "atoms_like_it_with_itself": 1, "bond_lengths_ang": {"Si": [1.59], "species In": [2.07]}, "height_over_the_clean_face's_outermost_heavy_atom_ang": -1.2, "binding_energy_eV": {"r²SCAN": 535.01, "HSE06": 534.95, "PBEsol": 535.1}, "shifts": [{"from": "the substrate's own line", "eV": {"r²SCAN": -1.84, "HSE06": -1.85, "PBEsol": -1.76}, "initial-state_part_in_r²SCAN_eV": -1.22, "final-state_part_in_r²SCAN_eV": -0.62}], "in_r²SCAN": {"bader_charge_without_and_with_the_hole_e": [-1.5, -0.85], "correction_for_the_hole's_images_already_included_eV": 2.06}}, {"line": "C 1s", "atom": "C5", "which_is": "surface C bonded to 3 H, and to C of the species", "atoms_like_it_with_itself": 1, "bond_lengths_ang": {"H": [1.09, 1.09, 1.09], "species C": [1.52]}, "height_over_the_clean_face's_outermost_heavy_atom_ang": 2.0, "binding_energy_eV": {"r²SCAN": 289.85, "HSE06": 289.86, "PBEsol": 289.83}, "in_r²SCAN": {"bader_charge_without_and_with_the_hole_e": [0.0, -1.1], "correction_for_the_hole's_images_already_included_eV": 2.32}}], "agreement_of_the_functionals": {"shifts_whose_sign_they_agree_on": 4, "shifts_whose_sign_they_disagree_on": 0, "their_mean_span": "0.09 eV, or 9% of the shifts' mean size"}, "clean_face's_top_atoms'_binding_energies_in_r²SCAN_eV": ["C bonded to 3 H and O, 0.0 Å deep: 291.12", "O bonded to C and Si, 0.8 Å deep: 537.05", "O bonded to 2 Si, 2.3 Å deep: 537.03", "O bonded to C and Si, 1.3 Å deep: 537.11", "O bonded to 2 Si, 2.7 Å deep: 536.99"], "structure": {"about": "In Å, with z along the outward normal. The atoms with lines are numbered, and the rest of the species and the slab's nearest atoms follow.", "cell_ang": [[12.857, 0.0, 0.0], [-2.052, 12.692, 0.0], [0.0, 0.0, 23.0]], "atoms": ["In1 0.00 0.00 0.00", "C2 -3.27 -0.50 1.18", "C3 -0.14 -2.15 0.09", "O4 -1.23 0.64 -1.53", "C5 -4.58 0.10 1.69", "H -3.35 -1.58 1.07", "H -2.99 -0.08 0.21", "H -2.46 -0.31 1.89", "H 0.39 -2.61 -0.74", "H -1.20 -2.39 0.00", "H 0.25 -2.53 1.03", "C 0.35 1.40 1.61", "H 0.86 0.89 2.43", "H 0.97 2.23 1.27", "H -0.60 1.78 1.98", "H -5.38 -0.05 0.96", "H -4.48 1.18 1.85", "H -4.89 -0.35 2.63", "Si -1.45 0.03 -2.98", "O 2.58 -2.63 -1.59", "H -5.05 -2.22 -0.47", "H -1.16 3.77 0.76", "H 2.19 -4.19 -0.27", "H -0.56 2.79 -0.60", "O 2.07 0.99 -1.13", "H 2.91 0.55 0.69", "O -0.97 1.09 -4.12", "O -0.58 -1.33 -3.18", "O -2.99 -0.39 -3.33", "C 2.96 -3.46 -0.49", "H -3.93 2.38 -0.54", "H 0.18 4.37 -0.23", "C -0.75 3.80 -0.25", "H -1.36 -5.17 -0.31", "O 0.75 -3.56 -3.37", "O -1.74 -3.65 -2.55", "H 3.10 -2.81 0.38", "Si -0.72 -2.89 -3.54", "Si 2.30 -3.21 -3.08"]}, "run_times": ["the ground state of a slab in VASP, in PBEsol and then r²SCAN and then HSE06, with its answer to a field (149 atoms): 1,615 s on 16 vCPUs (AMD EPYC).", "a core hole of a slab in VASP, in PBEsol and then r²SCAN and then HSE06, 5 runs (149 atoms): 833 to 1,115 s each on 16 vCPUs (AMD EPYC, Intel Xeon)."]}